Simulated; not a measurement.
{"formula": "C7H11CuI2N2", "space_group": "C2/m", "property": "orbital make-up of the electronic states", "method": {"name": "r²SCAN+rVV10, with Löwdin's projections of the states", "program": "our DFT code", "known_error": "In our tests on 61 crystals, our DFT code and VASP agreed within 0.05 eV on a centre and 1 point on a share nine times in ten, but another choice of orbitals often changes a share by 10 to 60% of itself, and typically moves a centre by 0.1 eV, or by 0.3 for an early metal's d and 0.7 for a metal's p."}, "notes": ["Our DFT code projects the states on free atoms' orbitals, made orthogonal by Löwdin's method, and our own script averages over energy, so counts and shares are approximate.", "A shell's centre is the mean energy of the middle 80% of its filled states, over all its element's atoms, and its marks are the means around their 10% and 90% points. Its count includes its share of the bonds, so a formally empty shell has one too.", "Energies are from the valence-band top, and states are counted down to −12 eV. A shell may have gaps between its marks, so its centre is a mean and needn't be a level. Weight in a distant band can pull a mark far out, and the centre too.", "The shares of the highest filled and the lowest empty state are means over any states that are degenerate with them. Those within 0.3 eV can differ, since a flatter band nearby can outweigh that state.", "The rest of the states lies in shells that aren't named, such as most elements' outer s, or in no orbital, as between the atoms. Most metals' empty p shells aren't projected on, so their neighbours' counts and shares take in part of that weight.", "These states are calculated without spin–orbit coupling, which would split I 5p.", "The remaining notes are on the crystal's structure and ground state.", "r²SCAN binds monovalent Cu in halides too weakly against divalent Cu and the metal, by 0.3 to 0.5 eV for each Cu atom in our tests against measurement. So it makes the real CuCl, CuBr and CuI unstable, and halides with less Cu too stable.", "r²SCAN+rVV10 puts Cu's and Ag's filled d levels too high, so such a compound's gap is typically 0.6 to 1.1 eV too narrow, and can close."], "caution": "Some of these results are doubtful; see the notes after them.", "structure": {"cell": {"a": 19.377, "b": 6.445, "c": 8.738, "beta": 101.06}, "sites": [["N", "4i", 0.1794, 0, 0.8301], ["N", "4i", 0.26, 0, 0.0634], ["H", "4i", 0.0516, 0, 0.692], ["H", "4i", 0.1407, 0, 0.8952], ["H", "4i", 0.1978, 0, 0.4594], ["H", "4i", 0.2197, 0, 0.1225], ["H", "4i", 0.3108, 0, 0.1212], ["H", "4i", 0.355, 0, 0.8816], ["H", "4i", 0.3928, 0, 0.6369], ["H", "8j", 0.0707, 0.1363, 0.5286], ["H", "8j", 0.1653, 0.3643, 0.5116], ["Cu", "4g", 0, 0.2951, 0], ["C", "4i", 0.084, 0, 0.6028], ["C", "4i", 0.1605, 0, 0.6718], ["C", "4i", 0.2127, 0, 0.5855], ["C", "4i", 0.2473, 0, 0.9077], ["C", "4i", 0.2841, 0, 0.6597], ["C", "4i", 0.3008, 0, 0.8203], ["C", "4i", 0.3403, 0, 0.5647], ["I", "4i", 0.0869, 0, 0.1518], ["I", "4i", 0.4488, 0, 0.2099]], "relaxed_in": "r²SCAN+rVV10", "starting_structure": "a measured one from the Crystallography Open Database"}, "values": {"filled_shells": {"N 2p": {"electrons_per_atom": 3.3, "centre_eV": -7.23, "lower_mark_eV": -10.7, "upper_mark_eV": -2.6}, "H 1s": {"electrons_per_atom": 0.6, "centre_eV": -6.91, "lower_mark_eV": -10.1, "upper_mark_eV": -4.8}, "Cu 3d": {"electrons_per_atom": 9.9, "centre_eV": -1.03, "lower_mark_eV": -2.7, "upper_mark_eV": -0.2}, "C 2p": {"electrons_per_atom": 2.6, "centre_eV": -6.37, "lower_mark_eV": -9.3, "upper_mark_eV": -3.2}, "I 5p": {"electrons_per_atom": 5.5, "centre_eV": -2.51, "lower_mark_eV": -3.9, "upper_mark_eV": -0.5}}, "shares_within_0.3_eV_of_the_valence_band_top_percent": {"Cu 3d": 64, "I 5p": 33, "H 1s": 1, "the rest": 2}, "shares_within_0.3_eV_of_the_conduction_band_bottom_percent": {"C 2p": 69, "N 2p": 19, "H 1s": 6, "the rest": 5}, "shares_of_the_highest_filled_state_percent": {"Cu 3d": 58, "I 5p": 40, "the rest": 1}, "shares_of_the_lowest_empty_state_percent": {"C 2p": 68, "N 2p": 19, "H 1s": 7, "I 5p": 1, "the rest": 5}}, "ground_state": {"method": "r²SCAN+rVV10", "program": "our DFT code", "energy_above_hull_meV_per_atom": 127, "magnetic_order": "none"}, "notes_on_the_results": {"notes": ["What a shell has below the lowest energy that is counted, as in the 2s bands of N, O and F, is left out, so its count can be short. That limit may run through a band here, so the marks and centres of N 2p and H 1s may depend on it.", "The remaining notes are on the crystal's structure and ground state.", "Its volume ends 8% smaller than in the measured structure from which it began. The calculation leaves out thermal and zero-point expansion."]}, "run_times": {"this_property": ["Our DFT code, r²SCAN+rVV10 single point with density of states (46 atoms, 48 k-points, 567-point k-mesh for the density of states): 2.1 min on 16 vCPUs (AMD EPYC)."]}}